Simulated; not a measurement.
{"formula": "CH6Br3HgP", "space_group": "P1", "property": "orbital make-up of the electronic states", "method": {"name": "r²SCAN+rVV10, with Löwdin's projections of the states", "program": "our DFT code", "known_error": "In our tests on 61 crystals, our DFT code and VASP agreed within 0.05 eV on a centre and 1 point on a share nine times in ten, but another choice of orbitals often changes a share by 10 to 60% of itself, and typically moves a centre by 0.1 eV, or by 0.3 for an early metal's d and 0.7 for a metal's p."}, "notes": ["Our DFT code projects the states on free atoms' orbitals, made orthogonal by Löwdin's method, and our own script averages over energy, so counts and shares are approximate.", "A shell's centre is the mean energy of the middle 80% of its filled states, over all its element's atoms, and its marks are the means around their 10% and 90% points. Its count includes its share of the bonds, so a formally empty shell has one too.", "Energies are from the valence-band top, and states are counted down to −12 eV, or −17 for Hg 5d, C 2p, P 3p and Br 4p. A shell may have gaps between its marks, so its centre is a mean and needn't be a level. Weight in a distant band can pull a mark far out, and the centre too.", "The shares of the highest filled and the lowest empty state are means over any states that are degenerate with them. Those within 0.3 eV can differ, since a flatter band nearby can outweigh that state.", "These states are calculated without spin–orbit coupling, which would split Br 4p and Hg 5d.", "The remaining notes are on the crystal's structure and ground state.", "The gap in r²SCAN+rVV10 is typically 20 to 30% too narrow, by our tests."], "caution": "Some of these results are doubtful; see the notes after them.", "values": {"filled_shells": {"Hg 5d": {"electrons_per_atom": 10.0, "centre_eV": -5.46, "lower_mark_eV": -5.8, "upper_mark_eV": -4.1}, "C 2p": {"electrons_per_atom": 3.6, "centre_eV": null, "lower_mark_eV": null, "upper_mark_eV": -4.1}, "P 3p": {"electrons_per_atom": 2.9, "centre_eV": null, "lower_mark_eV": null, "upper_mark_eV": -4.1}, "H 1s": {"electrons_per_atom": 0.7, "centre_eV": -5.64, "lower_mark_eV": -10.5, "upper_mark_eV": -4.3}, "Br 4p": {"electrons_per_atom": 5.6, "centre_eV": -1.08, "lower_mark_eV": -3.3, "upper_mark_eV": -0.3}}, "shares_within_0.3_eV_of_the_valence_band_top_percent": {"Br 4p": 92, "Hg 5d": 5, "the rest": 1}, "shares_within_0.3_eV_of_the_conduction_band_bottom_percent": {"Br 4p": 36, "H 1s": 4, "P 3p": 1, "Hg 5d": 1, "the rest": 58}, "shares_of_the_highest_filled_state_percent": {"Br 4p": 92, "Hg 5d": 6, "the rest": 1}, "shares_of_the_lowest_empty_state_percent": {"Br 4p": 33, "H 1s": 5, "P 3p": 2, "Hg 5d": 1, "the rest": 59}}, "structure": {"cell": {"a": 7.091, "b": 8.102, "c": 15.152, "alpha": 90.44, "beta": 75.6, "gamma": 85.02}, "sites": [["Hg", "1a", 0, 0, 0], ["Hg", "1a", 0.3702, 0.3431, 0.5638], ["Hg", "1a", 0.4866, 0.8431, 0.0631], ["Hg", "1a", 0.8708, 0.5127, 0.5081], ["C", "1a", 0.4086, 0.9171, 0.4338], ["C", "1a", 0.5188, 0.4051, 0.9262], ["C", "1a", 0.8836, 0.0191, 0.7587], ["C", "1a", 0.9776, 0.4942, 0.253], ["P", "1a", 0.4958, 0.985, 0.3205], ["P", "1a", 0.4684, 0.4856, 0.8242], ["P", "1a", 0.9113, 0.935, 0.6467], ["P", "1a", 1.0133, 0.4235, 0.138], ["H", "1a", 0.1969, 0.3337, 0.1082], ["H", "1a", 0.3732, 0.7889, 0.4314], ["H", "1a", 0.2765, 0.9966, 0.4656], ["H", "1a", 0.3465, -0.0121, 0.2748], ["H", "1a", 0.2798, 0.5661, 0.8394], ["H", "1a", 0.4385, 0.2968, 0.9452], ["H", "1a", 0.5198, 0.9263, 0.4714], ["H", "1a", 0.4842, 0.355, 0.7607], ["H", "1a", 0.6544, 0.8806, 0.2704], ["H", "1a", 0.4776, 0.4991, 0.9811], ["H", "1a", 0.5549, 0.1449, 0.3213], ["H", "1a", 0.6029, 0.5968, 0.7865], ["H", "1a", 0.6756, 0.3695, 0.9134], ["H", "1a", 0.7404, 0.0884, 0.7806], ["H", "1a", 0.7645, 0.8313, 0.6444], ["H", "1a", 0.9026, 0.0601, 0.5837], ["H", "1a", 0.8282, 0.5508, 0.2776], ["H", "1a", 0.8931, 0.9176, 0.8049], ["H", "1a", 0.8711, 0.3186, 0.13], ["H", "1a", 0.9991, 0.1001, 0.7575], ["H", "1a", 1.0035, 0.5555, 0.0792], ["H", "1a", 1.0005, 0.3884, 0.2945], ["H", "1a", 1.0915, 0.8392, 0.6182], ["H", "1a", 1.081, 0.5847, 0.2563], ["Br", "1a", 0.3268, 0.4191, 0.4061], ["Br", "1a", 0.4117, 0.103, 0.666], ["Br", "1a", 0.423, 0.8957, 0.9046], ["Br", "1a", 0.4657, 0.6381, 0.6194], ["Br", "1a", 0.5048, 0.6084, 0.1719], ["Br", "1a", 0.5821, 0.139, 0.109], ["Br", "1a", 0.8186, 0.225, 0.449], ["Br", "1a", 0.9229, 0.7918, 0.4346], ["Br", "1a", 0.9109, 0.7195, 0.9455], ["Br", "1a", 0.96, 0.4472, 0.6678], ["Br", "1a", 1.0423, 0.2796, 0.9242], ["Br", "1a", 1.0624, 0.95, 0.165]], "relaxed_in": "r²SCAN+rVV10", "starting_structure": "a calculated one from the Alexandria database"}, "ground_state": {"method": "r²SCAN+rVV10", "program": "our DFT code", "energy_above_hull_meV_per_atom": 4, "magnetic_order": "none"}, "notes_on_the_results": {"notes": ["Part of C 2p lies far down, among the s bands, which pull its lower mark down to −6.8 eV, and can pull its centre too, which comes out at −4.90 eV, so neither is given as a value.", "Part of P 3p lies far down, among the s bands, which pull its lower mark down to −8.0 eV, and can pull its centre too, which comes out at −5.46 eV, so neither is given as a value.", "The rest of the states lies in shells that aren't named, such as most elements' outer s, or in no orbital, as between the atoms. At the conduction-band bottom it is so large that the named shells are a poor description. Most metals' empty p shells aren't projected on, so their neighbours' counts and shares take in part of that weight.", "The remaining notes are on the crystal's structure and ground state.", "The crystal's relaxation moved far from the starting structure."]}, "run_times": {"this_property": ["Our DFT code, r²SCAN+rVV10 single point with density of states (48 atoms, 36 k-points, 224-point k-mesh for the density of states): 8.9 min on 16 vCPUs (Intel Xeon)."]}}